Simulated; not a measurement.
{"formula": "Ti4MoFe3", "space_group": "P4/mmm", "property": "relaxed structure and formation energy", "method": {"name": "r²SCAN", "program": "dft", "known_error": "On alloys and other crystals with few anions or none in our tests, it missed measured formation enthalpies by 0.05 eV per atom and volumes by 1.5% on average. Its competing phases and elements may have used any of our builds. Put on one zero, their energies agreed within 0.13 meV per atom in nine of ten, but about one magnetic run in fifty ended in another state."}, "notes": ["A learned potential took the relaxation's first steps, and DFT finished it. No distortion of lower symmetry was looked for, except any that an order of spins or orbitals brings, so the crystal may be unstable against one.", "The hull is built from a list of measured and predicted phases of these elements, in the same method. Most of those were relaxed by a learned potential and then loosely by DFT, which in a few left the potential's cell as it was.", "In our tests the cohesive energies of 22 transition metals missed by 0.4 eV per atom on average, and a compound carries its elements' errors in proportion.", "The states at the Fermi level are averaged over about 0.1 eV.", "A label such as Ti1 counts that element's sites, in the structure's order.", "The formation energy is relative to ω-Ti (lower in r²SCAN than its usual form), bcc Mo and ferromagnetic bcc Fe.", "Our list of phases has no other structure of this formula, so none was compared.", "r²SCAN puts the magnetic metals Cr, Fe and Co too low in energy beside many of their compounds, so one that has been made can seem unstable, most of all where that element is among its competing phases. In our tests, the formation energies of CoSb, Co₂P, Zr₂Co, HfCo₂, FeGe, FeSi and Cr₃Si lay about 0.1 to 0.2 eV per atom above measured ones, but those of Pt's alloys with Cr or Fe (CrPt₃, FePt, FePt₃ and Fe₃Pt) lay about as far below."], "values": {"formation_energy_eV_per_atom": -0.146, "energy_above_hull_meV_per_atom": 55, "cohesive_energy_eV_per_atom": 4.94, "band_gap_eV": 0.0, "states_at_fermi_level_per_eV_per_atom": 0.5, "unenhanced_sommerfeld_coefficient_mJ_per_K2_per_mol_of_atoms": 1.17, "density_g_per_cm3": 7.01, "volume_Å3_per_atom": 13.47, "magnetic_order": "none", "dimensions_of_bonding": 3, "is_polar": false, "nearest_neighbours_Å": {"Ti–Fe": 2.56, "Ti–Mo": 2.7}, "neighbours": {"Ti1": "4 Fe at 2.58 Å, 4 Mo at 2.70 Å and 6 Ti (1 at 2.93, 4 at 2.98 and 1 at 3.37 Å)", "Ti2": "8 Fe at 2.56 Å and 6 Ti (2 at 2.93 and 4 at 2.98 Å)", "Mo": "8 Ti at 2.70 Å and 4 Mo at 2.98 Å", "Fe1": "8 Ti at 2.56 Å and 6 Fe (2 at 2.91 and 4 at 2.98 Å)", "Fe2": "8 Ti (4 at 2.56 and 4 at 2.58 Å) and 5 Fe (1 at 2.91 and 4 at 2.98 Å)"}, "shortest_distances_of_other_pairs_Å": {"Mo–Fe": 3.17}, "lowest_mixture_of_other_formulas": [{"formula": "TiFe", "space_group": "Pm-3m", "share_of_atoms": 0.75, "formation_energy_eV_per_atom": -0.228, "structure_is_from": "the Materials Project"}, {"formula": "Ti3Mo2", "space_group": "R-3m", "share_of_atoms": 0.156, "formation_energy_eV_per_atom": -0.101, "structure_is_by_analogy": true}, {"formula": "TiMo2", "space_group": "I4/mmm", "share_of_atoms": 0.094, "formation_energy_eV_per_atom": -0.147, "structure_is_from": "OQMD"}], "energy_above_that_mixture_meV_per_atom": 55}, "structure": {"cell": {"a": 2.977, "c": 12.161}, "sites": [["Ti", "2g", 0, 0, 0.1385], ["Ti", "2g", 0, 0, 0.3796], ["Mo", "1c", 0.5, 0.5, 0], ["Fe", "1d", 0.5, 0.5, 0.5], ["Fe", "2h", 0.5, 0.5, 0.2605]], "relaxed_in": "r²SCAN", "before_relaxation": {"source": "a calculated one from the Alexandria database", "space_group": "P4/mmm", "cell": {"a": 2.996, "c": 12.191}, "sites": [["Ti", "2g", 0, 0, 0.1376], ["Ti", "2g", 0, 0, 0.3793], ["Mo", "1c", 0.5, 0.5, 0], ["Fe", "1d", 0.5, 0.5, 0.5], ["Fe", "2h", 0.5, 0.5, 0.2603]]}}, "notes_on_the_results": {"notes": ["This is the lowest state found from 15 collinear starts. With the two compared states relaxed and with the full k-points, the best magnetic state is antiferromagnetic, with moments of up to 1.8 μB, and lies 0.3 meV per Fe higher."]}, "run_times": {"relaxation_and_ground_state": ["The learned potential PET-OMat, first guess at the structure, which DFT may not use (8 atoms): 8 s on 4 vCPUs (AMD EPYC).", "r²SCAN single point, 24 runs: from 9 s (8 atoms, 392 k-points, light settings) to 75 s (16 atoms, 196 k-points, spin-polarised, light settings) on 4 vCPUs (AMD EPYC), summing to 11 min.", "r²SCAN single point, 6 runs (16 atoms, spin-polarised): from 15 s (200 k-points, light settings) to 34 s (392 k-points) on 16 vCPUs (AMD EPYC), summing to 2.2 min.", "r²SCAN relaxation (8 atoms, 324 k-points, 4 steps): 15 s on 4 vCPUs (AMD EPYC).", "r²SCAN relaxation, 3 runs (spin-polarised): from 13 s (8 atoms, 288 k-points, 6 steps) to 32 s (16 atoms, 144 k-points, 8 steps) on 16 vCPUs (AMD EPYC), summing to 67 s.", "r²SCAN single point, 3 runs (8 atoms, spin-polarised, light settings): from 37 s (507 k-points) to 62 s (392 k-points) on 4 vCPUs (AMD EPYC), summing to 2.4 min.", "r²SCAN single point with band energies (8 atoms, 392 k-points, bands at 207 k-points): 22 s on 4 vCPUs (AMD EPYC).", "Together these used 1.8 vCPU-hours."]}}